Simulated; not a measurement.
{"formula": "Sr3Ag2In4", "space_group": "C2/m", "property": "phonon-limited electrical resistivity", "method": {"name": "Harmonic phonons and their coupling to the electrons by linear response in r²SCAN, without spin–orbit coupling, and then the Boltzmann equation, whose result our own script scales to the converged plasma energy", "program": "dft", "known_error": "In our tests it gave 0.35 to 1.6 times the measured resistivities of 37 compounds, and typically 0.85 times."}, "notes": ["The mesh of phonons stands for a supercell 12 Å wide. The electrons' smearing of 0.4 eV, with which the phonons were calculated, can hide a weak charge-density wave. For the sums over the Fermi surface, the phonons and their coupling were interpolated onto a much denser mesh.", "The resistivity that is given without an axis is the inverse of the conductivity's mean over directions, the mean free path is a mean too, and the plasma energy a root mean square.", "In our tests on 20 superconductors, λ in r²SCAN was typically 1.5 times the value inferred from experiment."], "caution": "Some of these results are doubtful; see the notes after them.", "values": {"resistivity_300K_microohm_cm": 38, "principal_resistivity_300K_microohm_cm": [25, 39, 72], "directions_of_principal_resistivity": ["along b", "at 5° to c", "at 17° to a"], "resistivity_rise_300K_percent_per_K": 0.34, "resistivity_77K_microohm_cm": 8.0, "resistivity_of_8nm_wire_along_best_of_three_axes_300K_microohm_cm": 44, "current_weighted_mean_free_path_300K_nm": 7.8, "drude_lifetime_300K_fs": 12, "electronic_thermal_conductivity_by_wiedemann_franz_300K_W_per_m_K": 19, "plasma_energy_eV": 3.3, "principal_plasma_energy_eV": [2.4, 3.3, 4.0], "directions_of_principal_plasma_energy": ["at 13° to a", "at 10° to c", "along b"], "root_mean_square_fermi_speed_1e6_m_per_s": 0.52, "states_of_both_spins_at_fermi_level_per_eV_per_atom": 0.44, "electron_phonon_coupling_lambda": 0.34, "transport_electron_phonon_coupling": 0.35, "phonon_energy_below_which_half_of_the_transport_coupling_lies_meV": 9.4, "phonon_energy_below_which_half_of_the_resistivity_at_77K_lies_meV": 8.8}, "structure": {"cell": {"a": 11.835, "b": 4.913, "c": 9.584, "beta": 112.77}, "sites": [["Sr", "2a", 0, 0, 0], ["Sr", "4i", 0.3181, 0, 0.3567], ["Ag", "4i", 0.4066, 0, 0.7362], ["In", "4i", 0.0187, 0, 0.3564], ["In", "4i", 0.2574, 0, 0.9165]], "relaxed_in": "r²SCAN", "starting_structure": "a calculated one from the Alexandria database"}, "ground_state": {"method": "r²SCAN", "program": "dft", "energy_above_hull_meV_per_atom": 8, "magnetic_order": "none"}, "notes_on_the_results": {"notes": ["In μΩ cm, the resistivity is 1207 times the transport coupling, λ_tr, over the square of the plasma energy in eV, times 0.99 for how fully 300 K excites the phonons, and times 0.99 for the rest: the current favours the states that scatter least, and the bands change within kT of the Fermi level. The rise with temperature and the value at 77 K are by Ziman's formula, which at 77 K lay 10 to 80% above the full Boltzmann equation in our tests.", "The wire is a square one along b, the best of three directions at right angles, whose walls scatter every electron diffusely. Wires in other directions may differ: in our two tests on cubic metals, they gave up to 7% more in NiAl, and about twice as much in ReO₃.", "The mean free path isn't scaled to the converged plasma energy, and its convergence with the mesh for the Fermi surface wasn't checked. With an eighth of the points on the mesh for the Fermi surface, the resistivity comes out within 1%, and the wire's differs by under 1%. The full mesh's density of states is within 3% of the converged one. The phonons' own mesh wasn't refined. The phonons were calculated directly at none of the wavevectors that would double the primitive cell, so an instability there could be missed."]}, "run_times": {"this_property": ["r²SCAN single point (9 atoms, 50 k-points): 9 s on 4 vCPUs (Intel Xeon).", "r²SCAN single point (9 atoms, 384 k-points): 24 s on 16 vCPUs (Intel Xeon).", "r²SCAN relaxation (9 atoms, 180 k-points, 3 steps): 14 s on 16 vCPUs (Intel Xeon).", "r²SCAN DFPT electron–phonon coupling with its ground state, Boltzmann resistivity and Eliashberg equations (9 atoms, 243 k-points, 9-point q-mesh, 4,608-point fine k- and q-mesh): 35 min on 60 vCPUs (Intel Xeon).", "Together these used 35 vCPU-hours."]}}